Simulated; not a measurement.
{"formula": "CoF2", "space_group": "P4_2/mnm", "property": "relaxed structure and ground state", "method": {"name": "PBEsol", "program": "dft", "in_general": "The crystal is relaxed with density functional theory in a plane-wave PAW code, using PBEsol, a GGA functional, with spin. DFT starts from a learned potential's guess (PET-MAD or PET-OMat) where that lies near the starting structure, and from the starting structure too where the guess goes far. A few collinear magnetic orders are tried wherever a moment survives, and the relaxation keeps the starting symmetry unless such an order lowers it. All this is at 0 K, for perfectly ordered crystals, without zero-point energy, spin–orbit coupling, a Hubbard U or long-range dispersion forces."}, "structure": {"cell": {"a": 4.621, "c": 3.186}, "sites": [["Co", "2a", 0, 0, 0], ["F", "4f", 0.3037, 0.3037, 0]], "relaxed_in": "PBEsol", "starting_structure": "a measured one from the Crystallography Open Database", "before_relaxation": {"space_group": "P4_2/mnm", "cell": {"a": 4.696, "c": 3.179}, "sites": [["Co", "2a", 0, 0, 0], ["F", "4f", 0.3034, 0.3034, 0]]}}, "values": {"volume_Å3_per_atom": 11.34, "density_g_per_cm3": 4.73, "formation_energy_eV_per_atom": -1.621, "band_gap_eV": 0.29, "least_direct_gap_eV": 0.36, "magnetic_order": "antiferromagnetic", "net_spin_moment_μB_per_formula_unit": 0.0, "largest_atomic_spin_moment_μB": 2.49}, "measured": ["Measured at 293 K: a = 4.696 Å and c = 3.179 Å (O'Toole and Streltsov, Acta Crystallographica B, 2001; COD 2103614). The relaxed volume is 3.0% smaller. In the measured cell, the relaxed fractional coordinates put every atom within 0.01 Å of its measured place."], "notes_on_the_results": {"notes": ["Relaxed CoF₂: space group P4_2/mnm, 6 atoms in the primitive cell, 11.34 Å³ per atom, 4.73 g/cm³", "Neighbours: Co has 6 F (2 at 1.98 and 4 at 2.04 Å) [CoF₆ octahedron, angles 78 to 102°]. F has 3 Co (1 at 1.98 and 2 at 2.04 Å). The shortest Co–Co distance is 3.19 Å.", "Formation energy: −1.621 eV per atom, from ferromagnetic hcp Co (space group P6_3/mmc) and F₂ molecules.", "Magnetism: antiferromagnetic, with no net moment. Spins are opposed in all of the Co–Co pairs at 3.19 Å and in half at 3.63 Å. The spins form alternating (101) layers, 2.6 Å apart. The moments within atomic spheres, whose radii are about 0.4 of each atom's shortest bond and so grow with it, are Co ±2.49, F ±0.05 μB.", "This is the lowest state found from 12 collinear starts. On the structure relaxed from parallel spins, rougher runs with fewer k-points give the states these energies in meV per Co, by the share of Co–Co pairs that are opposed: this order (all at 3.19 Å and half at 4.62 Å), −8.7; all at 3.19 Å and 3/4 at 4.62 Å, −7.8; all at 3.19 Å and 1/4 at 4.62 Å, −7.6; half at 3.19 Å and 1/4 at 4.62 Å, −6.9; parallel, 0. With each relaxed and with the full k-points, this state lies 9.4 meV per Co below parallel spins. The list leaves out further states, from −6.9 up.", "This order strains the crystal by up to 0.5% and shifts atoms by up to 0.01 Å, which is averaged out in the structure above.", "Band gap (PBEsol): 0.29 eV, indirect. The least direct gap is 0.36 eV. That is in the zone of the magnetic cell, which is twice as large as the crystal's primitive cell and folds its bands."]}, "run_times": {"this_calculation": ["PBEsol single point, 19 runs: from 1 s (6 atoms, 250 k-points, light settings) to 48 s (12 atoms, 720 k-points, spin-polarised) on 4 vCPUs (AMD EPYC), summing to 3.6 min.", "PBEsol single point, 4 runs (spin-polarised): from 16 s to 36 s (both of those: 24 atoms, 96 k-points, light settings) on 16 vCPUs (AMD EPYC), summing to 93 s.", "PBEsol relaxation, 3 runs (spin-polarised): from 12 s (6 atoms, 512 k-points, 2 steps) to 54 s (12 atoms, 5×5×5 k-mesh, 8 steps) on 4 vCPUs (AMD EPYC), summing to 85 s.", "PBEsol relaxation (12 atoms, 720 k-points, spin-polarised, 5 steps): 75 s on 16 vCPUs (AMD EPYC).", "PBEsol single point with band energies, 2 runs (12 atoms, 720 k-points, spin-polarised): 47 s (bands at 226 k-points) and 77 s (bands at 15 k-points) on 16 vCPUs.", "Together these used 98 vCPU-minutes."]}}